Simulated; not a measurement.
{"formula": "FeNi3", "space_group": "Pmmm", "property": "electric field gradients and quadrupole couplings", "method": {"name": "r²SCAN", "program": "our DFT code", "known_error": "In our tests on 74 crystals, none a known magnet or with a U, 83 quadrupole couplings lay typically 10% from the measured ones, but small ones can be far off, and in four salts with nearly degenerate d orbitals Fe's Mössbauer splittings were mostly 1.6 to 3 times too large."}, "notes": ["The gradients are for atoms at rest. Vzz is the tensor's principal value of largest size. A coupling is the size of eQVzz/h, for the isotope's tabulated quadrupole moment Q (Stone, IAEA, INDC(NDS)-0833, 2021). A site's number counts its element's sites in the structure's order.", "The gradients are those of the magnetic state, whose order, uneven filling of the orbitals or slight distortion can give a site a gradient or an asymmetry that the structure's symmetry forbids. Where it makes a site's atoms differ, the largest is given. An NQR line leaves out the hyperfine field of that order, which would split it.", "The remaining notes are on the crystal's structure and ground state.", "r²SCAN puts the magnetic metals Cr, Fe and Co too low in energy beside many of their compounds, so one that has been made can seem unstable, most of all where that element is among its competing phases.", "r²SCAN can give a metal moments that are too large, or that the real one lacks, and can choose the wrong order."], "caution": "Some of these results are doubtful; see the notes after them.", "structure": {"cell": {"a": 2.484, "b": 3.499, "c": 4.991}, "sites": [["Fe", "1a", 0, 0, 0], ["Ni", "1c", 0, 0, 0.5], ["Ni", "2t", 0.5, 0.5, 0.2561]], "relaxed_in": "r²SCAN", "starting_structure": "a calculated one from the Alexandria database"}, "values": {"sites": {"Fe": {"Vzz_1e21_V_per_m2": -2.75, "asymmetry": 0.08}, "Ni1": {"Vzz_1e21_V_per_m2": -2.87, "asymmetry": 0.06, "Vzz_axis": "along a (towards a neighbouring Ni)", "isotope": "61Ni", "quadrupole_coupling_size_MHz": 11.2, "highest_NQR_line_MHz": 5.63}, "Ni2": {"Vzz_1e21_V_per_m2": -1.69, "asymmetry": 0.58, "Vzz_axis": "along b", "isotope": "61Ni", "quadrupole_coupling_size_MHz": 6.62, "highest_NQR_line_MHz": 3.49}}}, "ground_state": {"method": "r²SCAN", "program": "our DFT code", "energy_above_hull_meV_per_atom": 57, "magnetic_order": "ferromagnetic"}, "notes_on_the_results": {"notes": ["By Löwdin's projections, Ni1's d orbitals hold 8.81 electrons, and dxy + dx²−y² − (dxz + dyz)/2 − dz² is −0.07, with z along the axis of Vzz; Ni2's d orbitals hold 8.82 electrons, and dxy + dx²−y² − (dxz + dyz)/2 − dz² is −0.05, with z along the axis of Vzz. These counts move charge from anions to cations, so they compare only between sites with like neighbours, and to about 0.03 electron. A positive imbalance makes Vzz more positive, but uneven p orbitals, which aren't counted, often outweigh it.", "The gradient at Ni1 and Ni2 is less sure than the known error says. In our repeats of gradients over 0.3 × 10²¹ V/m² that passed our other checks, our DFT code's and VASP's sizes differed by over a quarter at 17 of 48 sites of Ni and 12 of 44 of Ir, against 4% of all others.", "At Fe, a coarser mesh of k-points may change the gradient by up to a quarter, or by 0.04 × 10²¹ V/m² where it is small.", "The remaining notes are on the crystal's structure and ground state.", "The crystal lies 57 meV per atom above another structure of this formula, a measured one (COD 9013941) in space group Pm-3m."]}, "run_times": {"this_property": ["Our DFT code, r²SCAN single point with electric field gradients, 2 runs (4 atoms, spin-polarised): 60 s (8,976 k-points) and 97 s (22,528 k-points) on 16 vCPUs (AMD EPYC).", "Our DFT code, r²SCAN single point (4 atoms, 4,788 k-points, spin-polarised): 41 s on 16 vCPUs (AMD EPYC).", "Together these used 53 vCPU-minutes."]}}